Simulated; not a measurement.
{"formula": "LuTaO4", "space_group": "P2/c", "property": "point defect", "of": {"defect": "Mg on Lu's site"}, "method": {"name": "r²SCAN supercell at one k-point, searched from several starting structures in PBEsol, corrected for its size, and set against HSE06's band edges", "program": "VASP 6.6.1, with our DFT code for the band edges and the permittivity, and pydefect 0.10.1 for the correction", "known_error": "Twenty-four acceptors' levels were 0.26 eV from measured ones on average, and mostly too deep, and localised holes were up to 0.8 eV too deep; formation energies were 0.5 eV off for Schottky and Frenkel pairs, nearly all in halides, and a like calculation of neutral oxygen vacancies was 0.8 eV off."}, "notes": ["Charges from +1 to −1 were calculated, in a supercell of 96 atoms whose images lie 10.9 Å apart. There, at one mean-value k-point, away from Γ, VASP relaxed eight defect structures with PBEsol, and then, with r²SCAN, the best at each charge that the defect held. A relaxation stops, often at its first step in the second functional, once it is predicted to gain under 4 meV more in the first or 8 meV in the second, and that gain is counted. One that runs out of steps may have up to 50 meV left. The size correction (after Kumagai and Oba) uses a static permittivity of 14 to 26 by axis.", "Only the nearest neighbours are listed, so longer bonds may be left out. In such a compound of Ta, HSE06's gap may be too wide as well as too narrow, and the levels' depths err with it. The edges' error also passes into the formation energies of charged states, and of those with a shallow or localised carrier.", "The remaining notes are on the crystal's structure and ground state.", "In a wide-gap oxide of Ti, V, Nb, Ta, Mo or W, the gap in r²SCAN is typically 0 to 15% below the measured edge of absorption, by our tests.", "With spin–orbit coupling a gap in r²SCAN is usually too narrow, so it needn't be nearer the real one than the gap without."], "caution": "Some of these results are doubtful; see the notes after them.", "structure": {"cell": {"a": 5.054, "b": 5.426, "c": 5.232, "beta": 96.04}, "sites": [["Lu", "2e", 0, 0.231, 0.25], ["Ta", "2f", 0.5, 0.6968, 0.25], ["O", "4g", 0.2476, 0.0832, 0.595], ["O", "4g", 0.2669, 0.4328, -0.001]], "relaxed_in": "r²SCAN", "starting_structure": "a calculated one from the Materials Project"}, "values": {"host_band_gap_eV": 5.75, "stable_charges": [0, -1], "further_charges_may_be_stable": true, "transition_levels": [{"charges": "0/-1", "above_valence_band_eV": 0.88, "below_conduction_band_eV": 4.87, "kind": "hole localised at the defect"}], "formation_energy_with_fermi_level_at_valence_band_top_eV": {"+1": 2.57, "0": 2.28, "-1": 3.16}, "formation_energy_with_fermi_level_in_mid_gap_eV": 0.28, "growth_for_these_energies": {"favours_the_defect": "most", "chemical_potentials_from_elements_at_0_K_eV": {"Mg": -4.99, "Lu": -8.44}, "in_equilibrium_with": ["O₂ gas at 1000 K and 1 bar", "solid Mg₄Ta₂O₉ from the Materials Project", "solid MgTa₂O₆ from the Materials Project"]}, "unpaired_electrons": {"0": 1, "-1": 0}, "capture_of_a_carrier": {"charge_before": 0, "captures": "electron", "zero_phonon_line_eV": 4.87, "relaxation_energy_eV": 1.44, "mean_phonon_energy_meV": 56, "huang_rhys_factor": 25.9, "classical_barrier_to_nonradiative_capture_eV": 2.04, "emission_peak_if_radiative_eV": 3.43, "emission_width_at_300_K_eV": 0.75}}, "ground_state": {"method": "r²SCAN", "program": "our DFT code", "energy_above_hull_meV_per_atom": 0, "magnetic_order": "none"}, "notes_on_the_results": {"notes": ["Aligned by the mean electrostatic potential, HSE06's valence-band top lies 0.74 eV below r²SCAN's, and its conduction-band bottom 0.40 eV above r²SCAN's, whose gap is 4.61 eV with the supercell's settings. These values leave out spin–orbit coupling, which narrows the ground state's gap by 0.10 eV. Unless it is said below, a deep level stays put while those edges move, so its depth changes by that edge's shift.", "At the level (0/−1) the hole is localised on a pair of O that were 2.50 Å apart. Its energy is taken from the orbital that it empties, in the distorted cell with that orbital filled, since r²SCAN would spread it out, and moves with the valence-band top from r²SCAN to HSE06. It isn't known whether the defect can turn positive, since no starting structure put a second hole into the first one's distortion.", "At a charge of −1, it has 6 O at 2.09 to 2.31 Å, where Lu had 8 O at 2.23 to 2.54 Å (of which 2 O are now 3.01 Å away), and lies 0.3 Å off the site. At a charge of 0 the defect has the localised hole. It is shared by two O, which close from 2.50 to 2.20 Å and hold 52% and 32% of its orbital.", "At a charge of +1 it or the atoms near it can rearrange, but the best such structure that was found misses being stable by 0.29 eV where it comes nearest: it has 6 O at 2.00 to 2.34 Å, where Lu had 8 O at 2.23 to 2.54 Å (of which 2 O are now 2.67 Å away), and lies 0.4 Å off the site, and one O atom has moved 1.4 Å off its site.", "At a charge of 0 the defect can capture an electron from the conduction-band bottom, which frees 4.87 eV. The atoms then move, by 4.0 amu^½ Å in mass-weighted distance, and give 1.44 eV to phonons, so the emission peaks at 3.43 eV. Of that relaxation, 0.30 eV is the correction for the cell's size, mostly for the ions' polarisation beyond it. The motion and its forces are only those within the cell. By the forces that set off that motion, the phonons' mean energy is 56 meV, and so the Huang–Rhys factor is 26. That makes the band 0.67 eV wide at half its height in the cold, and 0.75 eV at 300 K. The two states' parabolas cross 2.0 eV up, which is the classical barrier to capture without light. Any error in HSE06's gap passes into these energies. Stiff modes rule the phonons' mean energy, so the Huang–Rhys factor is a lower bound. The electron is taken from its band's edge, though by this method it first traps itself in this crystal, by 0.53 eV, which would lower the zero-phonon line by as much. In our tests in GaN, this method's emission peaks were 0.15 to 0.9 eV too low.", "By this method a hole also traps itself in the perfect crystal, by 0.47 eV, so no more than the rest of its depth binds it to the defect.", "O₂ is taken as no richer than at 1000 K and 1 bar, and all else is at 0 K. With the Fermi level less than 2.59 eV below the conduction-band bottom its energy is below zero, so it would form until it had pushed the Fermi level back."]}, "run_times": {"this_property": ["Our DFT code, r²SCAN single point (12 atoms, 72 k-points): 11 s on 4 vCPUs (Intel Xeon).", "Our DFT code, HSE06 single point with band energies (12 atoms, 40 k-points, bands at 5 k-points): 46 s on 16 vCPUs (AMD EPYC).", "Our DFT code, r²SCAN single point with band energies (12 atoms, 126 k-points, bands at 4 k-points): 14 s on 4 vCPUs (Intel Xeon Platinum 8259CL).", "Our DFT code, r²SCAN DFPT Γ-point phonons, permittivity and Born charges with their ground state (12 atoms, 72 k-points, further k-points of its own for the field's response): 4 s on one H100 GPU.", "pydefect, finite-size charge corrections, 15 runs: 2 to 5 s each on 4 vCPUs, summing to 45 s.", "Its runs, timed or not, include those on the perfect crystal, and any on an element, but not those behind its hull of competing phases."]}}